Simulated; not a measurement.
{"material": "amorphous SiO₂/largely crystalline HfO₂ with an oxide layer of 50% Sc and 50% Te", "family": "dipole layers between amorphous silica and largely crystalline hafnia", "design": {"dopant": "Sc", "codopant": "Te", "share": 50}, "added_cations_1e14_per_cm2": {"Sc": 3.63, "Te": 3.63}, "method": "Learned potentials made this structure. NEP89 quenched the two films, and PET-MAD relaxed them, and then, with every mass set to 25 u, melted the middle of the stack at 5000 K, held it at 3200 K for 4.5 ps, cooled it to 1400 K in 9 ps and then to 100 K, and relaxed it. r²SCAN at 500 eV (PAW, Γ point, dipole correction) then relaxed it for up to 12 steps, towards 0.12 eV/Å. Atoms tagged 0 stayed where the potentials put them, and those tagged 2 moved as one body. The undoped stacks' and crystalline oxides' values were calculated beforehand in the DFT code, with the same PAW files. A threshold shift is the vacuum step of a blank, which is the same stack with a layer of HfO₂, less this stack's.", "check_against_measurements": "This method missed its check: for six elements, differences between mean shifts were 0.32 V off, where 0.25 was allowed and predicting no change gives 0.44. That supports a large change's direction, and not its size. The other quantities are unchecked. Measured with Sc alone, in other stacks: −0.05 V for a whole film of its oxide, with fixed charge taken out (Adachi et al., ECS Transactions 11(4), 157, 2007). No measured shift was compared for Te.", "limits": "There is no silicon channel, gate metal or fixed charge, and the layer was put at the interface by hand. The potentials have no explicit long-range electrostatics. PET-MAD's energies favour large dipoles more than r²SCAN's do, so it probably exaggerates differences between layers. The slab's free faces can set its gap. The melt's height is fixed by an assumed volume for each oxide, which the added thickness mostly repeats.", "note": "This is one small glass. Its step scatters from glass to glass by 0.6 to 1.2 V, depending on the layer, so only the mean of many is a prediction. A state's shares are as the DFT code divides it among the atoms, and another division would give other shares.", "zero_of_the_shifts": "The blank only adds HfO₂ to HfO₂, which should shift nothing, yet its vacuum step lies 0.26 ± 0.05 V from that of the stack with no layer, for an unknown cause. So the zero of these shifts is unsure by about that much, and those from the blank were mostly more negative than the measured ones.", "threshold_shift_of_all_cells_V": {"mean": -0.511, "standard_error": 0.065, "cells": 126, "mean_from_the_stack_with_no_layer": -0.248}, "r2SCAN": {"vacuum_step_hafnia_less_silica_eV": -1.312, "slab_gap_eV": 2.893, "highest_filled_state_shares": {"O": 0.94, "Si": 0.0, "Hf": 0.04, "Sc": 0.02, "Te": 0.0}, "lowest_empty_state_shares": {"O": 0.41, "Si": 0.01, "Hf": 0.01, "Sc": 0.02, "Te": 0.55}, "threshold_shift_V": -0.594, "largest_force_left_eV_per_angstrom": 0.12, "dopants": {"Sc": {"effective_coordination_number": 5.18, "oxygen_bond_angstrom": 2.097, "share_of_its_oxygens_on_Si": 0.35, "share_of_its_oxygens_on_Hf": 0.53}, "Te": {"effective_coordination_number": 3.18, "oxygen_bond_angstrom": 1.912, "share_of_its_oxygens_on_Si": 0.18, "share_of_its_oxygens_on_Hf": 0.36}}, "Si_O_Si_bridges": 42, "oxygens_on_one_Si": 12, "O_O_bonds": 0}, "structure_from_the_learned_potentials": {"cell_angstrom": [10.5, 10.5, 30.0], "elements": "O O O O O Si O Si O O O O Si O Si O Si O Si O O O O Si O Si Si Si O Si O O O Si O Si Si O Si Si O O Si O O Si O Si O O O O O O O Si Si O O O O Si O O O O O O Si O O Si O Hf O O O O Hf Hf O O Hf O O Hf O O Hf O Hf O O O O O Hf O Hf O O O O O O O Hf O O O Hf Hf Hf O O Hf O Hf Hf O O O Hf Hf Hf O O O O O O Hf Hf Hf O O Hf O O O O O O Hf Sc O O Sc Te O Sc Te O O O O O O O O Sc Te O O O Te", "tags": "0001011101010110011000000001011011100000001011011100110001011111101111011222212112112211212122221211222212212112211212122211112221121112111112121111111111111111111111", "positions_angstrom": [[1.98, 3.914, 8.175], [7.871, 2.614, 8.292], [5.545, 5.747, 6.796], [4.345, 6.81, 9.407], [4.013, 0.08, 6.216], [1.134, 1.495, 12.04], [3.43, 4.509, 10.695], [1.99, 4.526, 11.441], [9.98, 6.447, 5.415], [1.427, 3.115, 12.149], [4.756, 4.007, 8.564], [4.884, 0.254, 12.661], [0.583, 4.335, 8.904], [5.972, 8.596, 10.717], [3.432, 10.088, 12.353], [0.914, 9.46, 9.154], [7.845, 2.907, 6.677], [7.423, 4.675, 12.713], [2.06, 10.482, 9.712], [8.814, 4.104, 6.156], [8.344, 1.584, 5.842], [6.611, 7.559, 8.474], [1.002, 4.284, 5.761], [5.262, 9.753, 6.832], [1.362, 9.98, 6.64], [8.335, 0.04, 6.364], [10.143, 5.045, 6.255], [8.632, 0.563, 11.802], [5.351, 8.254, 6.209], [7.44, 5.272, 11.213], [3.671, 5.317, 18.782], [2.798, 0.661, 8.468], [7.678, 6.401, 14.913], [7.41, 8.335, 11.483], [7.537, 0.737, 13.01], [9.176, 7.733, 6.053], [5.084, 4.227, 6.995], [10.095, 8.07, 7.35], [2.203, 3.553, 6.586], [0.196, 9.522, 7.705], [6.27, 3.27, 6.427], [4.989, 9.603, 8.419], [6.078, 0.502, 13.755], [9.394, 0.018, 7.619], [8.422, 1.681, 10.655], [4.592, 5.162, 9.756], [2.123, 1.965, 6.281], [0.874, 6.334, 15.812], [8.48, 9.568, 11.159], [5.939, 5.179, 10.627], [6.756, 10.362, 6.704], [8.835, 9.25, 5.435], [2.083, 5.649, 12.568], [3.322, 8.649, 13.057], [10.26, 2.956, 9.077], [2.582, 0.539, 6.869], [6.294, 7.138, 6.926], [3.13, 9.836, 10.755], [7.734, 7.048, 6.245], [7.952, 6.829, 11.119], [8.397, 4.314, 10.303], [8.624, 7.138, 16.032], [1.013, 0.713, 16.485], [0.42, 4.996, 14.951], [1.294, 1.165, 10.484], [10.331, 5.324, 7.857], [5.984, 9.936, 14.965], [0.885, 4.982, 10.343], [8.724, 2.878, 9.616], [5.854, 1.985, 14.441], [3.7, 4.014, 6.178], [5.353, 8.184, 9.292], [1.812, 7.673, 20.929], [1.804, 7.379, 23.058], [5.302, 0.696, 24.585], [0.054, 1.01, 22.759], [5.301, 3.503, 24.523], [5.254, 4.964, 20.67], [8.805, 2.129, 23.053], [6.939, 3.907, 20.527], [0.257, 2.045, 19.009], [1.802, 0.696, 24.58], [5.299, 6.574, 18.903], [7.915, 8.585, 16.183], [5.306, 8.756, 24.531], [5.305, 7.38, 23.062], [3.746, 2.47, 18.89], [2.22, 6.966, 15.203], [3.555, 10.045, 24.157], [4.33, 4.122, 14.5], [0.056, 10.047, 24.155], [8.668, 6.058, 17.213], [3.554, 1.011, 22.765], [8.804, 5.944, 24.583], [5.299, 5.943, 24.585], [7.058, 8.788, 22.58], [5.408, 1.354, 19.069], [0.054, 6.263, 22.763], [0.038, 3.623, 20.441], [5.291, 7.696, 20.81], [1.802, 5.943, 24.578], [3.554, 6.263, 22.763], [1.8, 3.504, 24.518], [7.053, 6.264, 22.77], [6.924, 5.158, 18.799], [3.547, 3.533, 22.568], [0.051, 4.792, 24.147], [5.123, 0.627, 17.259], [0.054, 8.784, 22.577], [1.61, 4.932, 20.255], [3.51, 3.798, 20.366], [3.55, 4.793, 24.149], [5.303, 2.129, 23.056], [10.172, 7.408, 15.59], [1.825, 2.55, 20.984], [7.055, 10.046, 24.161], [5.383, 2.42, 20.934], [1.803, 2.128, 23.049], [8.797, 1.111, 19.221], [1.807, 8.754, 24.527], [8.803, 3.505, 24.522], [0.049, 3.534, 22.564], [3.277, 6.779, 13.629], [8.743, 6.257, 19.303], [0.011, 8.855, 20.443], [9.523, 4.239, 18.698], [7.052, 3.537, 22.57], [7.054, 1.014, 22.772], [8.806, 8.756, 24.535], [8.84, 1.689, 17.059], [5.448, 7.619, 17.092], [7.052, 4.794, 24.154], [1.959, 6.455, 19.01], [3.538, 8.967, 20.536], [8.784, 7.679, 20.955], [8.809, 0.697, 24.582], [7.076, 9.046, 20.462], [1.833, 10.15, 20.253], [3.446, 7.892, 18.882], [7.192, 7.703, 19.026], [8.728, 4.976, 20.881], [3.563, 8.787, 22.575], [7.18, 10.392, 18.796], [8.805, 7.382, 23.063], [8.014, 3.943, 17.389], [5.186, 6.478, 13.961], [8.281, 3.844, 15.217], [6.378, 4.822, 14.413], [1.515, 0.695, 18.537], [7.143, 2.53, 18.902], [6.268, 9.441, 17.122], [9.672, 3.967, 13.993], [0.002, 7.339, 19.105], [8.852, 10.152, 20.653], [5.11, 10.203, 20.235], [7.116, 8.471, 13.025], [2.262, 0.648, 12.862], [0.035, 2.396, 14.749], [10.397, 10.112, 18.645], [8.84, 2.322, 20.869], [6.366, 7.937, 14.676], [4.615, 2.739, 15.746], [6.049, 3.778, 16.435], [10.122, 0.956, 12.447], [1.224, 5.879, 17.283], [9.832, 0.858, 15.688]]}, "structure_after_r2SCAN": {"cell_angstrom": [10.5, 10.5, 30.0], "elements": "O O O O O Si O Si O O O O Si O Si O Si O Si O O O O Si O Si Si Si O Si O O O Si O Si Si O Si Si O O Si O O Si O Si O O O O O O O Si Si O O O O Si O O O O O O Si O O Si O Hf O O O O Hf Hf O O Hf O O Hf O O Hf O Hf O O O O O Hf O Hf O O O O O O O Hf O O O Hf Hf Hf O O Hf O Hf Hf O O O Hf Hf Hf O O O O O O Hf Hf Hf O O Hf O O O O O O Hf Sc O O Sc Te O Sc Te O O O O O O O O Sc Te O O O Te", "tags": "0001011101010110011000000001011011100000001011011100110001011111101111011222212112112211212122221211222212212112211212122211112221121112111112121111111111111111111111", "positions_angstrom": [[1.98, 3.914, 8.175], [7.871, 2.614, 8.292], [5.545, 5.747, 6.796], [4.349, 6.823, 9.393], [4.013, 0.08, 6.216], [1.089, 1.482, 12.054], [3.458, 4.557, 10.728], [2.006, 4.515, 11.467], [9.98, 6.447, 5.415], [1.487, 3.084, 12.143], [4.756, 4.007, 8.564], [4.769, 0.328, 12.724], [0.583, 4.335, 8.904], [5.931, 8.654, 10.717], [3.373, 10.039, 12.375], [0.914, 9.46, 9.154], [7.845, 2.907, 6.677], [7.516, 4.912, 12.724], [2.047, 10.492, 9.721], [8.814, 4.104, 6.156], [8.344, 1.584, 5.842], [6.611, 7.559, 8.474], [1.002, 4.284, 5.761], [5.262, 9.753, 6.832], [1.362, 9.98, 6.64], [8.335, 0.04, 6.364], [10.143, 5.045, 6.255], [8.553, 0.731, 11.842], [5.351, 8.254, 6.209], [7.476, 5.419, 11.184], [3.702, 5.981, 18.969], [2.798, 0.661, 8.468], [7.747, 6.855, 15.022], [7.366, 8.492, 11.507], [7.411, 0.978, 12.997], [9.176, 7.733, 6.053], [5.084, 4.227, 6.995], [10.095, 8.07, 7.35], [2.203, 3.553, 6.586], [0.196, 9.522, 7.705], [6.27, 3.27, 6.427], [4.989, 9.603, 8.419], [5.956, 0.804, 13.74], [9.394, 0.018, 7.619], [8.374, 1.86, 10.708], [4.609, 5.182, 9.76], [2.123, 1.965, 6.281], [0.964, 6.76, 15.941], [8.394, 9.749, 11.171], [5.963, 5.24, 10.632], [6.756, 10.362, 6.704], [8.835, 9.25, 5.435], [2.065, 5.593, 12.652], [3.353, 8.557, 12.999], [10.26, 2.956, 9.077], [2.582, 0.539, 6.869], [6.294, 7.138, 6.926], [3.123, 9.858, 10.757], [7.734, 7.048, 6.245], [7.937, 6.996, 11.124], [8.411, 4.458, 10.238], [8.718, 7.658, 16.07], [1.06, 1.387, 16.629], [0.478, 5.264, 15.413], [1.242, 1.143, 10.495], [10.331, 5.324, 7.857], [5.97, 10.344, 15.043], [0.909, 4.966, 10.351], [8.711, 2.976, 9.61], [5.653, 2.33, 14.317], [3.7, 4.014, 6.178], [5.352, 8.195, 9.29], [1.847, 8.372, 21.07], [1.836, 8.098, 23.201], [5.334, 1.415, 24.729], [0.086, 1.728, 22.902], [5.333, 4.222, 24.666], [5.319, 5.656, 20.813], [8.837, 2.848, 23.196], [6.983, 4.568, 20.649], [0.283, 2.696, 19.18], [1.834, 1.415, 24.724], [5.328, 7.236, 19.055], [8.01, 9.106, 16.222], [5.338, 9.475, 24.675], [5.337, 8.099, 23.205], [3.796, 3.14, 19.001], [2.329, 7.168, 15.21], [3.587, 10.763, 24.3], [4.309, 4.601, 14.435], [0.088, 10.765, 24.298], [8.753, 6.679, 17.337], [3.586, 1.729, 22.908], [8.837, 6.662, 24.726], [5.332, 6.661, 24.728], [7.09, 9.507, 22.723], [5.446, 2.027, 19.132], [0.086, 6.981, 22.906], [0.067, 4.296, 20.582], [5.326, 8.405, 20.969], [1.835, 6.661, 24.722], [3.586, 6.982, 22.906], [1.832, 4.222, 24.661], [7.086, 6.983, 22.913], [6.939, 5.781, 18.874], [3.58, 4.251, 22.711], [0.084, 5.511, 24.291], [5.256, 1.337, 17.278], [0.086, 9.502, 22.72], [1.622, 5.605, 20.406], [3.559, 4.461, 20.496], [3.582, 5.512, 24.292], [5.335, 2.847, 23.199], [10.268, 7.806, 15.554], [1.87, 3.223, 21.112], [7.087, 10.765, 24.304], [5.428, 3.1, 21.039], [1.835, 2.847, 23.193], [8.82, 1.772, 19.354], [1.839, 9.473, 24.67], [8.835, 4.223, 24.665], [0.081, 4.253, 22.708], [3.374, 6.677, 13.695], [8.778, 6.925, 19.411], [0.032, 9.535, 20.59], [9.52, 4.851, 18.825], [7.084, 4.256, 22.713], [7.086, 1.732, 22.915], [8.838, 9.474, 24.678], [8.901, 2.262, 17.175], [5.511, 8.263, 17.242], [7.084, 5.512, 24.297], [1.997, 7.141, 19.198], [3.581, 9.652, 20.684], [8.813, 8.377, 21.093], [8.841, 1.416, 24.726], [7.112, 9.71, 20.593], [1.866, 10.842, 20.398], [3.504, 8.555, 19.041], [7.225, 8.326, 19.195], [8.754, 5.67, 20.997], [3.595, 9.505, 22.719], [7.223, 11.013, 18.896], [8.837, 8.101, 23.206], [8.053, 4.576, 17.504], [5.315, 6.825, 14.068], [8.36, 4.341, 15.31], [6.505, 5.234, 14.424], [1.546, 1.373, 18.71], [7.188, 3.174, 18.998], [6.355, 10.054, 17.154], [9.806, 4.488, 14.165], [0.034, 8.008, 19.27], [8.873, 10.848, 20.797], [5.119, 10.899, 20.305], [7.075, 8.695, 13.046], [2.147, 0.546, 12.882], [-0.055, 2.752, 14.656], [10.438, 10.77, 18.785], [8.847, 3.015, 21.004], [6.367, 8.345, 14.765], [4.59, 3.182, 15.69], [6.055, 4.177, 16.337], [10.052, 1.053, 12.482], [1.301, 6.586, 17.469], [9.874, 1.346, 15.859]]}, "run_times": ["melt and quench of 2 cells with the learned potential PET-MAD, 64 runs (166 atoms): 2,055 to 4,814 s each on 4 vCPUs (AMD EPYC, Intel Xeon).", "r²SCAN relaxation, 128 runs (166 atoms): 116 to 928 s each on 16 vCPUs (AMD EPYC, Intel Xeon).", "HSE06 single point, 4 runs (166 atoms): 445 to 542 s each on 16 vCPUs (AMD EPYC)."]}